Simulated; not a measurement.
{"formula": "ZrPd5Sb", "space_group": "P4/mmm", "property": "orbital make-up of the electronic states", "method": {"name": "r²SCAN, with Löwdin's projections of the states", "program": "our DFT code", "known_error": "In our tests on 61 crystals, our DFT code and VASP agreed within 0.05 eV on a centre and 1 point on a share nine times in ten, but another choice of orbitals often changes a share by 10 to 60% of itself, and typically moves a centre by 0.1 eV, or by 0.3 for an early metal's d and 0.7 for a metal's p."}, "notes": ["Our DFT code projects the states on free atoms' orbitals, made orthogonal by Löwdin's method, and our own script averages over energy, so counts and shares are approximate.", "A shell's centre is the mean energy of the middle 80% of its filled states, over all its element's atoms, and its marks are the means around their 10% and 90% points. Its count includes its share of the bonds, so a formally empty shell has one too.", "Energies are from the Fermi level, and states are counted down to −12 eV, or −17 for Zr 4d, Sb 5s and Sb 5p. A shell may have gaps between its marks, so its centre is a mean and needn't be a level. Weight in a distant band can pull a mark far out, and the centre too.", "Densities of states are of both spins, and are converged to about 5%, except beside narrow peaks and in dips. Those at the Fermi level are averaged over about 0.1 eV, so beside a steep edge they take in its tail.", "The rest of the states lies in shells that aren't named, such as most elements' outer s, or in no orbital, as between the atoms. Most metals' empty p shells aren't projected on, so their neighbours' counts and shares take in part of that weight.", "These states are calculated without spin–orbit coupling, which would split Sb 5p."], "structure": {"cell": {"a": 4.036, "c": 7.515}, "sites": [["Zr", "1a", 0, 0, 0], ["Pd", "1c", 0.5, 0.5, 0], ["Pd", "4i", 0, 0.5, 0.2617], ["Sb", "1d", 0.5, 0.5, 0.5]], "relaxed_in": "r²SCAN", "starting_structure": "a calculated one from the Alexandria database"}, "values": {"filled_shells": {"Zr 4d": {"electrons_per_atom": 2.7, "centre_eV": -3.6, "lower_mark_eV": -5.5, "upper_mark_eV": -1.0}, "Pd 4d": {"electrons_per_atom": 9.3, "centre_eV": -3.63, "lower_mark_eV": -5.3, "upper_mark_eV": -2.0}, "Sb 5s": {"electrons_per_atom": 1.6, "centre_eV": -10.28, "lower_mark_eV": -11.4, "upper_mark_eV": -2.9}, "Sb 5p": {"electrons_per_atom": 3.4, "centre_eV": -4.21, "lower_mark_eV": -6.2, "upper_mark_eV": -0.9}}, "states_at_the_fermi_level_per_eV_per_atom": 0.29, "mean_states_per_eV_per_atom_in_ranges_from_the_fermi_level": {"−1.5 to 0 eV": 0.3, "−0.3 to 0 eV": 0.38, "0 to 0.3 eV": 0.23, "0 to 1.5 eV": 0.63}, "shares_at_the_fermi_level_percent": {"Pd 4d": 40, "Sb 5p": 20, "Zr 4d": 15, "Sb 5s": 5, "the rest": 20}, "states_at_the_fermi_level_per_eV_per_atom_of_its_element": {"Zr 4d": 0.3, "Pd 4d": 0.16, "Sb 5s": 0.1, "Sb 5p": 0.4}}, "ground_state": {"method": "r²SCAN", "program": "our DFT code", "energy_above_hull_meV_per_atom": 29, "magnetic_order": "none"}, "notes_on_the_results": {"notes": ["Within 1.5 eV of the Fermi level the density of states, per eV and atom and averaged over about 0.1 eV, is highest (1.14) at +0.80 eV. It stays above half of that from +0.48 to +1.18 eV. Within 1.5 eV of the Fermi level it is lowest (0.17) at −0.65 eV."]}, "run_times": {"this_property": ["Our DFT code, r²SCAN single point with density of states (7 atoms, 405 k-points, 2,304-point k-mesh for the density of states): 45 s on 4 vCPUs (AMD EPYC)."]}}